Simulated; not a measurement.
{"formula": "C6H8AgIN2", "space_group": "P-1", "property": "band gap", "method": {"name": "HSE06, without phonons or spin–orbit coupling, but for the values that name the coupling", "program": "dft", "known_error": "In our tests on 80 compounds of Cu or Ag, HSE06 missed the measured gap by 0.35 eV on average, and was usually too narrow."}, "notes": ["HSE06's band edges were sought on its k-mesh, at points where the ground state's bands lie at or near their edges, and where its own levels pointed to a narrower gap. So a place that symmetry doesn't fix is usually taken from those bands, and is only rough.", "The change that spin–orbit coupling makes to the gap is from HSE06 made self-consistent with it.", "Coordinates of k are in the reciprocal axes of the conventional cell."], "caution": "The crystal's structure or ground state is in some doubt; see the notes after the results.", "values": {"band_gap_eV": 3.43, "gap_type": "direct", "valence_top_at": "near k = (0, 0.21, 0.03)", "conduction_bottom_at": "near k = (0, 0.21, 0.03)", "least_direct_gap_eV": 3.43, "band_gap_with_spin_orbit_eV": 3.3, "gap_type_with_spin_orbit": "indirect, but nearly direct", "least_direct_gap_with_spin_orbit_eV": 3.31}, "structure": {"cell": {"a": 4.496, "b": 9.459, "c": 10.604, "alpha": 111.92, "beta": 94.2, "gamma": 96.03}, "sites": [["Ag", "2i", 0.2349, 0.028, 0.4236], ["C", "2i", 0.1583, 0.2194, 0.1358], ["C", "2i", 0.3073, 0.3448, 0.2474], ["C", "2i", 0.3807, 0.6007, 0.9064], ["C", "2i", 0.4596, 0.7807, 0.1565], ["C", "2i", 0.4576, 0.563, 0.7745], ["C", "2i", 0.4592, 0.2709, -0.0126], ["N", "2i", 0.2308, 0.1821, 0.0085], ["N", "2i", 0.3325, 0.9263, 0.197], ["H", "2i", -0.0299, 0.1456, 0.1483], ["H", "2i", 0.1427, 0.9114, 0.1309], ["H", "2i", 0.1961, 0.5323, 0.9272], ["H", "2i", 0.238, 0.3694, 0.3482], ["H", "2i", 0.2956, 0.6935, 0.1671], ["H", "2i", 0.335, 0.4639, 0.6901], ["H", "2i", 0.3401, 0.2026, 0.7712], ["H", "2i", 0.4835, 1.0082, 0.187], ["I", "2i", 0.1854, 0.7631, 0.496]], "relaxed_in": "r²SCAN+rVV10", "starting_structure": "a measured one from the Crystallography Open Database"}, "ground_state": {"method": "r²SCAN+rVV10", "program": "dft", "energy_above_hull_meV_per_atom": 175, "band_gap_eV": 2.62, "band_gap_with_spin_orbit_eV": 2.52, "magnetic_order": "none"}, "notes_on_the_results": {"notes": ["The valence bands are as high at the zone-boundary point k = (0, 0, 0.5), to within 0.01 eV.", "The remaining notes are on the crystal's structure and ground state.", "The crystal's relaxation moved far from the starting structure.", "Its volume ends 7% smaller and its cell's b ends 8% shorter than in the measured structure from which it began. The calculation leaves out thermal and zero-point expansion."]}, "run_times": {"this_property": ["HSE06 single point with band energies (36 atoms, 30 k-points, bands at 8 k-points): 37 s on 32 vCPUs (AMD EPYC).", "HSE06 single point with band energies (36 atoms, 12 k-points, bands at 3 k-points): 39 s on 16 vCPUs (AMD EPYC).", "HSE06+SOC single point with band energies (36 atoms, 12 k-points, bands at 3 k-points): 2.2 min on 32 vCPUs (AMD EPYC).", "Together these used 1.7 vCPU-hours."]}}